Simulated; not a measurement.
{"formula": "LaMg3Co", "space_group": "P2_1/m", "property": "orbital make-up of the electronic states", "method": {"name": "r²SCAN, with Löwdin's projections of the states", "program": "our DFT code", "known_error": "In our tests on 61 crystals, our DFT code and VASP agreed within 0.05 eV on a centre and 1 point on a share nine times in ten, but another choice of orbitals often changes a share by 10 to 60% of itself, and typically moves a centre by 0.1 eV, or by 0.3 for an early metal's d and 0.7 for a metal's p."}, "notes": ["Our DFT code projects the states on free atoms' orbitals, made orthogonal by Löwdin's method, and our own script averages over energy, so counts and shares are approximate.", "A shell's centre is the mean energy of the middle 80% of its filled states, over all its element's atoms, and its marks are the means around their 10% and 90% points. Its count includes its share of the bonds, so a formally empty shell has one too.", "Energies are from the Fermi level, and states are counted down to −12 eV, or −17 for La 5d. A shell may have gaps between its marks, so its centre is a mean and needn't be a level. Weight in a distant band can pull a mark far out, and the centre too.", "Densities of states are of both spins, and are converged to about 5%, except beside narrow peaks and in dips. Those at the Fermi level are averaged over about 0.1 eV, so beside a steep edge they take in its tail.", "The d shell of La is wide enough to take in part of the neighbours' states, so its weight in the filled states and at the Fermi level can be too high.", "The f shell of La is empty in the free atom, so its count is mixed in from other states, and its weight in the filled states and at the Fermi level depends much on the projection.", "The remaining notes are on the crystal's structure and ground state.", "r²SCAN puts the magnetic metals Cr, Fe and Co too low in energy beside many of their compounds, so one that has been made can seem unstable, most of all where that element is among its competing phases."], "caution": "Some of these results are doubtful; see the notes after them.", "values": {"filled_shells": {"La 5d": {"electrons_per_atom": 3.0, "centre_eV": -1.94, "lower_mark_eV": -3.6, "upper_mark_eV": -0.4}, "La 4f": {"electrons_per_atom": 0.3, "centre_eV": -1.35, "lower_mark_eV": -2.2, "upper_mark_eV": -0.4}, "Co 3d": {"electrons_per_atom": 8.1, "centre_eV": -1.46, "lower_mark_eV": -2.2, "upper_mark_eV": -0.6}}, "states_at_the_fermi_level_per_eV_per_atom": 0.49, "mean_states_per_eV_per_atom_in_ranges_from_the_fermi_level": {"−1.5 to 0 eV": 0.95, "−0.3 to 0 eV": 0.62, "0 to 0.3 eV": 0.48, "0 to 1.5 eV": 0.54}, "shares_at_the_fermi_level_percent": {"Co 3d": 26, "La 5d": 25, "La 4f": 3, "the rest": 46}, "states_at_the_fermi_level_per_eV_per_atom_of_its_element": {"La 5d": 0.61, "La 4f": 0.077, "Co 3d": 0.64}}, "structure": {"cell": {"a": 5.315, "b": 6.095, "c": 7.134, "beta": 103.77}, "sites": [["La", "2e", 0.0686, 0.25, 0.4117], ["Mg", "2e", 0.0283, 0.25, 0.8938], ["Mg", "4f", 0.4825, 0.5023, 0.2123], ["Co", "2e", 0.6967, 0.25, 0.5193]], "relaxed_in": "r²SCAN", "starting_structure": "a calculated one from the Alexandria database"}, "ground_state": {"method": "r²SCAN", "program": "our DFT code", "energy_above_hull_meV_per_atom": 139, "magnetic_order": "none"}, "notes_on_the_results": {"notes": ["Within 1.5 eV of the Fermi level the density of states, per eV and atom and averaged over about 0.1 eV, is highest (1.43) at the lower end of that range. Within 1.5 eV of the Fermi level it is lowest (0.35) at +0.35 eV.", "The rest of the states lies in shells that aren't named, such as most elements' outer s, or in no orbital, as between the atoms. At the Fermi level it is so large that the named shells are a poor description. Most metals' empty p shells aren't projected on, so their neighbours' counts and shares take in part of that weight."]}, "run_times": {"this_property": ["Our DFT code, r²SCAN single point with density of states (10 atoms, 210 k-points, 1,430-point k-mesh for the density of states): 36 s on 16 vCPUs (AMD EPYC)."]}}